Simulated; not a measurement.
{"formula": "GaNbO4", "space_group": "C2/m", "property": "point defect", "of": {"defect": "Mg on Ga's site"}, "method": {"name": "DD-RSH-CAM supercell at one k-point, with the atoms held where r²SCAN left them after a search in PBEsol, and corrected for its size", "program": "VASP 6.6.1, with our DFT code for the band gap and the permittivities, and pydefect 0.10.1 for the correction", "known_error": "Four deep acceptors' levels were 0.4 to 1.2 eV deeper than measured."}, "notes": ["Charges from +3 to −1 were calculated, in a supercell of 72 atoms whose images lie 9.5 Å apart. There, at one mean-value k-point, away from Γ, VASP relaxed 13 defect structures with PBEsol, and then, with r²SCAN, the best at each charge that the defect held. A relaxation stops, often at its first step in the second functional, once it is predicted to gain under 4 meV more in the first or 8 meV in the second, and that gain is counted. One that runs out of steps may have up to 50 meV left. The size correction (after Kumagai and Oba) uses a static permittivity of 11.7 to 18.9 by axis.", "VASP then ran DD-RSH-CAM on four of the defect's structures and on the perfect cell, with the atoms held. Those are the states that were stable in r²SCAN or might become so, and the hybrid hasn't tested any other charge. The valence-band top is the perfect cell's highest level, moved by r²SCAN's step from its k-point to the true top, and the gap of 6.5 eV is DD-RSH-CAM's by our DFT code. DD-RSH-CAM's share of exact exchange falls from 100% at short range to 24% at long range, which is the inverse of the crystal's electronic permittivity, and is half way between at 0.3 Å. Where a band edge is made of d levels whose shell isn't full, DD-RSH-CAM's gap can be far too wide: by 1 to 3 eV in the monoxides from MnO to NiO (Liu et al., 2020, J. Phys.: Condens. Matter 32, 015502). In our tests it is 0.7 eV too wide in TiO₂, whose shell is empty, and in LiCoO₂, whose cobalt has no moment, it is 6.5 eV where HSE06 gives 4.2.", "Only the nearest neighbours are listed, so longer bonds may be left out.", "The remaining notes are on the crystal's structure and ground state.", "In a wide-gap oxide of Ti, V, Nb, Ta, Mo or W, the gap in r²SCAN is typically 0 to 15% below the measured edge of absorption, by our tests."], "caution": "Some of these results are doubtful; see the notes after them.", "values": {"host_band_gap_eV": 6.5, "stable_charges": null, "transition_levels": [{"charges": "+2/0", "above_valence_band_eV": null, "below_conduction_band_eV": null}, {"charges": "0/-1", "above_valence_band_eV": 1.94, "below_conduction_band_eV": 4.57}]}, "structure": {"cell": {"a": 12.491, "b": 3.795, "c": 6.622, "beta": 107.9}, "sites": [["Ga", "4i", 0.1976, 0, 0.316], ["Nb", "4i", 0.1035, 0, 0.7323], ["O", "4i", 0.0543, 0, 0.3649], ["O", "4i", 0.1379, 0, 0.0162], ["O", "4i", 0.259, 0, 0.6454], ["O", "4i", 0.3621, 0, 0.2979]], "relaxed_in": "r²SCAN", "starting_structure": "a measured one from the Crystallography Open Database"}, "ground_state": {"method": "r²SCAN", "program": "our DFT code", "energy_above_hull_meV_per_atom": 0, "magnetic_order": "none"}, "notes_on_the_results": {"notes": ["The study in r²SCAN has these doubts. The closed shell at a charge of +1 came out unstable beside a stable open one, from whose structure it wasn't started. So a lower form or spin of it may have been missed, and its energy and levels aren't settled. By this method a hole also traps itself in the perfect crystal, by 0.57 eV, so no more than the rest of its depth binds it to the defect. The hybrid ran only on its structures, so a level beside a charge of +1 isn't settled here either.", "As the Fermi level rises through the gap, the defect's charge seems to go from +2 to 0, then −1. (+2/0) isn't settled, and came out 1.77 eV above the valence-band top and 4.74 eV below the conduction-band bottom. It takes more than one electron at once (negative U), and there the charge +1 lies 0.50 eV higher. (0/−1) lies 1.94 eV above the valence-band top and 4.57 eV below the conduction-band bottom.", "Counting from the valence-band top, the study from r²SCAN's energies, in HSE06's gap of 5.1 eV, has (+2/0) unsettled at 0.80 eV; (0/−1) at 0.87 eV. That puts (0/−1) 4.25 eV below HSE06's conduction-band bottom. That study's energy at a charge of 0 isn't plain r²SCAN's, whose self-interaction tends to spread a carrier. The trapped hole's energy is taken from its orbital, as calculated in the same structure without that carrier. Not all of that study's levels are settled.", "At a charge of −1, it has 6 O at 1.94 to 2.14 Å, where Ga had 6 O at 1.89 to 2.10 Å. At a charge of 0, with one unpaired electron and 71% of the atoms' spin on one O, it has 6 O at 1.96 to 2.15 Å, where Ga had 6 O at 1.89 to 2.10 Å. At a charge of +2, with one unpaired electron and 93% of the atoms' spin on two O, it has 6 O at 1.95 to 2.09 Å, where Ga had 6 O at 1.89 to 2.10 Å, and lies 0.3 Å off the site, and 2 O atoms have moved 0.7 to 0.9 Å off their sites.", "At a charge of +2, DD-RSH-CAM leaves a force of 3.3 eV/Å, net of any in the perfect cell, on an atom, so that state might gain up to some tenths of an eV by relaxing. With self-interaction taken out, the study in r²SCAN traps a hole 0.87 eV from the valence-band top, at a charge of 0. Methods can differ by half an eV or more on such a carrier, even on one structure.", "The remaining notes are on the crystal's structure and ground state.", "The crystal's relaxation began in space group C2 with 12 atoms in the primitive cell, and ended within 0.03 Å of the higher symmetry of space group C2/m."]}, "run_times": {"this_property": ["Our DFT code, r²SCAN DFPT permittivity and Born charges with their ground state (12 atoms, 72 k-points, further k-points of its own for the field's response): 8 s on 16 vCPUs (AMD EPYC).", "Our DFT code, RPA@r²SCAN dielectric matrix at one q-point with its ground state (12 atoms, 4 k-points, 1,340 empty bands, 150 eV screening cutoff): 20 s on 16 vCPUs (AMD EPYC).", "Our DFT code, DD-RSH-CAM single point (12 atoms, 36 k-points): 24 s on 16 vCPUs (AMD EPYC).", "Our DFT code, DD-RSH-CAM's screened stand-in single point with band energies (12 atoms, 36 k-points, bands at 6 k-points): 53 s on 16 vCPUs (AMD EPYC).", "Our DFT code, r²SCAN single point (12 atoms, 72 k-points): 6 s on 4 vCPUs (AMD EPYC).", "Our DFT code, HSE06 single point with band energies (12 atoms, 36 k-points, bands at 6 k-points): 44 s on 16 vCPUs (AMD EPYC).", "Our DFT code, r²SCAN single point with band energies (12 atoms, 135 k-points, bands at 4 k-points): 9 s on 4 vCPUs (AMD EPYC).", "Our DFT code, r²SCAN DFPT Γ-point phonons, permittivity and Born charges with their ground state (12 atoms, 72 k-points, further k-points of its own for the field's response): 23 s on 16 vCPUs (AMD EPYC).", "pydefect, finite-size charge corrections, 24 runs: 1 to 3 s each on 4 vCPUs (AMD EPYC), summing to 60 s.", "Its runs, timed or not, include those on the perfect crystal, and the semilocal search for the defect's structures."]}}